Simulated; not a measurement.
{"formula": "RbAg3TeSe", "space_group": "C2/m", "property": "Bader charges", "method": {"name": "r²SCAN+rVV10, with Bader's analysis of the density", "program": "our DFT code", "known_error": "In our tests on over 100 crystals, our DFT code's and VASP's mean charges of an element differed by 0.01 e in the median, and by about 0.3 e at most, in perchlorates, where our DFT code's match a calculation with all the electrons."}, "notes": ["A Bader charge is not an oxidation state: in a salt it's usually smaller, and in an alloy it also counts how the atoms share the space.", "Our own script averages the atoms' charges, and gives any maximum of the density on a bond between two like atoms of a non-metal or metalloid to those atoms.", "The values leave out spin–orbit coupling.", "The remaining notes are on the crystal's structure and ground state.", "r²SCAN+rVV10 puts Cu's and Ag's filled d levels too high, so such a compound's gap is typically 0.6 to 1.1 eV too narrow, and can close."], "structure": {"cell": {"a": 16.809, "b": 4.524, "c": 9.07, "beta": 113.19}, "sites": [["Rb", "4i", 0.1456, 0, 0.0532], ["Ag", "4i", 0.0673, 0, 0.4158], ["Ag", "4i", 0.3068, 0, 0.5649], ["Ag", "4i", 0.4064, 0, 0.3739], ["Te", "4i", 0.482, 0, 0.7804], ["Se", "4i", 0.1999, 0, 0.7063]], "relaxed_in": "r²SCAN+rVV10", "starting_structure": "a calculated one, made by putting other elements into a structure from the Materials Project or the Crystallography Open Database and relaxing it with the learned potential PET-OMat"}, "values": {"mean_charges_e": {"Rb": 0.79, "Ag": 0.17, "Te": -0.54, "Se": -0.76}, "mean_basin_volumes_Å3": {"Rb": 28.8, "Ag": 20.2, "Te": 36.9, "Se": 32.1}}, "ground_state": {"method": "r²SCAN+rVV10", "program": "our DFT code", "energy_above_hull_meV_per_atom": 32, "magnetic_order": "none"}, "notes_on_the_results": {"notes": ["The remaining notes are on the crystal's structure and ground state.", "The crystal lies 32 meV per atom above another structure of this formula, one from our own calculations in space group C2/m too but with its atoms arranged differently."]}, "run_times": {"this_property": ["Our DFT code, r²SCAN+rVV10 single point with Bader charges (12 atoms, 135 k-points): 15 s on 16 vCPUs (Intel Xeon)."]}}